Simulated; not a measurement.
{"formula": "LaSb3O9", "space_group": "Cmcm", "property": "point defect", "of": {"defect": "Mg on La's site"}, "method": {"name": "HSE06 supercell at one k-point, with the atoms held where r²SCAN left them after a search in PBEsol, and corrected for its size", "program": "VASP 6.6.1, with our DFT code for the band gap and the permittivities, and pydefect 0.10.1 for the correction", "known_error": "Only two deep acceptors' levels were checked, which were 0.06 and 0.13 eV deeper than measured; it binds localised holes less deeply than our study in r²SCAN, by up to 2 eV in the widest gaps."}, "notes": ["Charges from +1 to −1 were calculated, in a supercell of 104 atoms whose images lie 11.0 Å apart. There, at one mean-value k-point, away from Γ, VASP relaxed ten defect structures with PBEsol, and then, with r²SCAN, the best at each charge that the defect held. A relaxation stops, often at its first step in the second functional, once it is predicted to gain under 4 meV more in the first or 8 meV in the second, and that gain is counted. One that runs out of steps may have up to 50 meV left. The size correction (after Kumagai and Oba) uses a static permittivity of 12.7 to 19.9 by axis.", "VASP then ran HSE06 on three of the defect's structures and on the perfect cell, with the atoms held. Those are the states that were stable in r²SCAN or might become so, and the hybrid hasn't tested any other charge. The valence-band top is the perfect cell's highest level, moved by r²SCAN's step from its k-point to the true top, and the gap of 3.5 eV is HSE06's by our DFT code. These values leave out spin–orbit coupling, which hardly changes the ground state's gap.", "This Mg has no valence electron left to give once the defect's charge is −1, so at +1 the further holes are on the host's atoms. Only the nearest neighbours are listed, so longer bonds may be left out.", "The remaining notes are on the crystal's structure and ground state.", "The gap in r²SCAN is typically 20 to 30% too narrow, by our tests."], "caution": "Some of these results are doubtful; see the notes after them.", "structure": {"cell": {"a": 6.556, "b": 8.894, "c": 11.816}, "sites": [["La", "4c", 0, 0.2552, 0.25], ["Sb", "4a", 0, 0, 0], ["Sb", "8f", 0, 0.3783, 0.5917], ["O", "4c", 0, 0.5607, 0.25], ["O", "8f", 0, 0.1638, 0.6151], ["O", "8f", 0, 0.3961, 0.074], ["O", "16h", 0.196, 0.112, 0.0984]], "relaxed_in": "r²SCAN", "starting_structure": "a measured one from the Crystallography Open Database"}, "values": {"host_band_gap_eV": 3.51, "stable_charges": null, "transition_levels": [{"charges": "+1/0", "above_valence_band_eV": null, "below_conduction_band_eV": null}, {"charges": "0/-1", "above_valence_band_eV": null, "below_conduction_band_eV": null}]}, "ground_state": {"method": "r²SCAN", "program": "our DFT code", "energy_above_hull_meV_per_atom": 0, "magnetic_order": "none"}, "notes_on_the_results": {"notes": ["As the Fermi level rises through the gap, the defect's charge seems to go from +1 to 0, then −1. (+1/0) isn't settled: at a charge of 0, the study in r²SCAN, with self-interaction taken out, traps its hole, and the hybrid binds it less than that study does, and by under 0.6 eV if at all, on a structure from that study. The charge of +1 may not be stable at all, since the state at a charge of 0 may lie lower. (0/−1) isn't settled: at a charge of 0, the study in r²SCAN, with self-interaction taken out, traps its hole, and the hybrid binds it less than that study does, and by under 0.6 eV if at all, on a structure from that study. Whatever that state's energy, the charges +1 and −1 cross 0.41 eV above the valence-band top and 3.10 eV below the conduction-band bottom, so the acceptor level is at least that deep.", "Counting from the valence-band top, the study from r²SCAN's energies, in the same gap, has (0/−1) at 0.97 eV. That study's energy at a charge of 0 isn't plain r²SCAN's, whose self-interaction tends to spread a carrier. The trapped hole's energy is taken from its orbital, as calculated in the same structure without that carrier.", "At a charge of −1, it has 4 O at 2.15 Å, where La had 7 O at 2.43 to 2.72 Å (of which 3 O are now 2.88 to 3.93 Å away), and lies 0.8 Å off the site. At a charge of +1, it has 4 O at 2.08 to 2.11 Å, where La had 7 O at 2.43 to 2.72 Å (of which 3 O are now 2.80 to 3.08 Å away), and lies 0.5 Å off the site, and one O atom has moved 1.3 Å off its site, and two O have formed a bond of 1.53 Å.", "At a charge of +1, HSE06 leaves a force of 1.0 eV/Å, net of any in the perfect cell, on an atom, so that state might gain up to some tenths of an eV by relaxing. With self-interaction taken out, the study in r²SCAN traps a hole 0.97 eV from the valence-band top, at a charge of 0. Methods can differ by half an eV or more on such a carrier, even on one structure.", "These further numbers aren't settled. A state at a charge of 0 isn't counted, since a carrier is bound less than in r²SCAN with its self-interaction taken out. If it is counted, then by HSE06's own states, at +1, 0 and −1, (+1/0) lies 0.27 eV above the valence-band top, and (0/−1) lies 0.56 eV above the valence-band top.", "No starting structure put a second hole into the first one's distortion, so a state with two may lie lower than any here, which would deepen its level or add one.", "HSE06 often makes so wide a gap too narrow, by a few tenths of an eV or, in the widest, by over 2 eV, so levels may lie further from one edge or both than is given, and one just inside the true gap may be missed.", "The remaining notes are on the crystal's structure and ground state.", "The crystal's relaxation began in space group P2_1/m with 26 atoms in the primitive cell, and ended within 0.03 Å of the higher symmetry of space group Cmcm."]}, "run_times": {"this_property": ["Our DFT code, r²SCAN single point (26 atoms, 24 k-points): 29 s on 4 vCPUs (Intel Xeon).", "Our DFT code, r²SCAN single point (26 atoms, 120 k-points): 14 s on 16 vCPUs (AMD EPYC).", "Our DFT code, HSE06 single point (26 atoms, 24 k-points): 1.8 min on 16 vCPUs (AMD EPYC).", "Our DFT code, r²SCAN single point with band energies (26 atoms, 72 k-points, bands at 4 k-points): 9 s on 16 vCPUs (AMD EPYC).", "Our DFT code, r²SCAN DFPT Γ-point phonons, permittivity and Born charges with their ground state (26 atoms, 48 k-points, further k-points of its own for the field's response): 2.1 min on 16 vCPUs (AMD EPYC).", "pydefect, finite-size charge corrections, 17 runs: 2 to 3 s each on 4 vCPUs, summing to 39 s.", "Its runs, timed or not, include those on the perfect crystal, and the semilocal search for the defect's structures."]}}